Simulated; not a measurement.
{"material": "amorphous SiO₂/largely crystalline HfO₂ with an oxide layer of 75% Sc and 25% Zr", "family": "dipole layers between amorphous silica and largely crystalline hafnia", "design": {"dopant": "Sc", "codopant": "Zr", "share": 25}, "added_cations_1e14_per_cm2": {"Sc": 5.44, "Zr": 1.81}, "method": "Learned potentials made this structure. NEP89 quenched the two films, and PET-MAD relaxed them, and then, with every mass set to 25 u, melted the middle of the stack at 5000 K, held it at 3200 K for 4.5 ps, cooled it to 1400 K in 9 ps and then to 100 K, and relaxed it. r²SCAN at 500 eV (PAW, Γ point, dipole correction) then relaxed it for up to 12 steps, towards 0.12 eV/Å. Atoms tagged 0 stayed where the potentials put them, and those tagged 2 moved as one body. The undoped stacks' and crystalline oxides' values were calculated beforehand in the DFT code, with the same PAW files. A threshold shift is the vacuum step of a blank, which is the same stack with a layer of HfO₂, less this stack's.", "check_against_measurements": "This method missed its check: for six elements, differences between mean shifts were 0.32 V off, where 0.25 was allowed and predicting no change gives 0.44. That supports a large change's direction, and not its size. The other quantities are unchecked. Measured with Sc alone, in other stacks: −0.05 V for a whole film of its oxide, with fixed charge taken out (Adachi et al., ECS Transactions 11(4), 157, 2007). No measured shift was compared for Zr.", "limits": "There is no silicon channel, gate metal or fixed charge, and the layer was put at the interface by hand. The potentials have no explicit long-range electrostatics. PET-MAD's energies favour large dipoles more than r²SCAN's do, so it probably exaggerates differences between layers. The slab's free faces can set its gap. The melt's height is fixed by an assumed volume for each oxide, which the added thickness mostly repeats.", "note": "This is one small glass. Its step scatters from glass to glass by 0.6 to 1.2 V, depending on the layer, so only the mean of many is a prediction. A state's shares are as the DFT code divides it among the atoms, and another division would give other shares.", "zero_of_the_shifts": "The blank only adds HfO₂ to HfO₂, which should shift nothing, yet its vacuum step lies 0.26 ± 0.05 V from that of the stack with no layer, for an unknown cause. So the zero of these shifts is unsure by about that much, and those from the blank were mostly more negative than the measured ones. This layer's mean shift is negative from the blank and positive from the stack with no layer, so the calculation doesn't show which way it moves a threshold.", "threshold_shift_of_all_cells_V": {"mean": -0.124, "standard_error": 0.065, "cells": 127, "mean_from_the_stack_with_no_layer": 0.14}, "r2SCAN": {"vacuum_step_hafnia_less_silica_eV": -1.585, "slab_gap_eV": 4.361, "highest_filled_state_shares": {"O": 0.94, "Si": 0.01, "Hf": 0.01, "Zr": 0.0, "Sc": 0.03}, "lowest_empty_state_shares": {"O": 0.37, "Si": 0.0, "Hf": 0.47, "Zr": 0.05, "Sc": 0.11}, "threshold_shift_V": 0.092, "largest_force_left_eV_per_angstrom": 0.539, "dopants": {"Sc": {"effective_coordination_number": 5.0, "oxygen_bond_angstrom": 2.082, "share_of_its_oxygens_on_Si": 0.38, "share_of_its_oxygens_on_Hf": 0.62}, "Zr": {"effective_coordination_number": 4.85, "oxygen_bond_angstrom": 2.075, "share_of_its_oxygens_on_Si": 0.4, "share_of_its_oxygens_on_Hf": 0.4}}, "Si_O_Si_bridges": 42, "oxygens_on_one_Si": 12, "O_O_bonds": 0}, "HSE06_on_that_structure": {"vacuum_step_hafnia_less_silica_eV": -1.68, "slab_gap_eV": 5.405}, "structure_from_the_learned_potentials": {"cell_angstrom": [10.5, 10.5, 29.0], "elements": "O Si Si O O Si Si O O Si O O Si O O O O O Si O O O O O O O O O Si O O Si O O O Si Si O O O Si O O O Si O O Si O O Si Si Si O Si O O O O Si O O Si Si Si O Si Si O O O O Hf Hf O Hf Hf O O O Hf Hf O O O O O O O O O O Hf O O O Hf Hf Hf O O O O O O Hf O Hf O O O O O O O O O Hf Hf Hf O O O Hf O O O Hf O O Hf Hf Hf O O Hf O O Hf O O Hf O Hf Zr O Zr O O Sc O Sc O Sc Sc O O O Sc O O O Sc O O", "tags": "100010111110100100110000101010101110111100001000010111000110101000100110121112112212122212122221121221112221121211222221211111121211212222111122111111111111111111111", "positions_angstrom": [[10.286, 0.096, 10.182], [2.773, 7.508, 6.31], [5.548, 6.995, 7.114], [3.584, 1.217, 8.055], [2.794, 1.344, 10.709], [3.217, 6.475, 8.821], [0.02, 4.901, 10.816], [1.438, 4.189, 11.05], [4.52, 9.98, 10.014], [4.946, 9.618, 11.565], [8.578, 3.262, 13.952], [2.497, 7.604, 7.91], [2.329, 2.38, 14.905], [8.548, 8.969, 6.152], [0.393, 4.509, 6.889], [10.18, 8.828, 12.227], [6.854, 7.806, 7.626], [10.115, 5.268, 9.252], [3.974, 0.972, 9.61], [4.127, 7.391, 17.667], [9.142, 8.653, 8.723], [6.147, 5.694, 6.353], [2.276, 0.732, 5.923], [8.913, 0.657, 7.69], [1.027, 0.527, 12.496], [10.33, 0.14, 5.545], [0.741, 2.051, 14.9], [8.212, 4.478, 7.596], [10.232, 10.372, 11.783], [4.796, 1.503, 5.773], [9.254, 4.106, 11.507], [2.027, 4.667, 6.843], [3.044, 6.484, 10.396], [8.888, 0.602, 12.447], [5.196, 1.915, 9.996], [0.05, 9.358, 9.143], [5.97, 3.297, 9.659], [3.644, 10.104, 12.449], [6.181, 0.038, 12.166], [2.065, 7.839, 12.559], [6.69, 4.342, 7.054], [7.545, 0.778, 5.429], [4.416, 7.71, 6.158], [2.776, 3.269, 6.433], [7.412, 0.917, 11.637], [5.593, 3.934, 8.196], [2.401, 5.958, 5.875], [9.656, 5.201, 7.705], [9.346, 6.672, 7.094], [7.197, 2.486, 11.978], [8.824, 0.057, 6.158], [2.625, 0.861, 12.269], [0.765, 7.758, 11.586], [0.942, 8.336, 10.063], [1.202, 10.078, 6.25], [2.55, 5.073, 8.331], [4.798, 6.534, 8.475], [0.062, 6.33, 11.621], [5.28, 4.315, 10.708], [6.364, 1.635, 6.186], [7.549, 2.694, 9.403], [6.475, 1.238, 7.768], [8.005, 3.842, 12.507], [3.366, 1.736, 6.54], [7.773, 1.135, 8.752], [0.888, 9.844, 7.841], [2.984, 7.102, 13.691], [8.456, 7.984, 7.418], [6.737, 3.186, 5.941], [3.798, 5.835, 13.028], [7.681, 0.31, 10.136], [1.851, 8.677, 5.657], [4.526, 3.396, 19.408], [4.498, 2.1, 23.145], [6.28, 9.782, 19.874], [7.765, 3.114, 19.482], [0.893, 8.5, 19.475], [2.747, 0.952, 23.569], [8.111, 9.432, 17.822], [6.517, 4.891, 16.085], [2.744, 10.018, 22.042], [6.25, 10.016, 22.04], [8.291, 1.311, 18.906], [4.497, 3.353, 21.563], [0.736, 9.681, 17.769], [6.25, 8.644, 23.51], [9.748, 8.643, 23.521], [8.008, 8.605, 21.558], [2.974, 1.691, 16.222], [2.745, 6.205, 23.57], [6.043, 7.327, 19.427], [4.498, 0.629, 21.754], [9.745, 4.763, 22.046], [7.997, 5.881, 21.75], [6.248, 0.952, 23.568], [2.598, 9.846, 19.775], [7.976, 8.237, 19.467], [4.497, 7.351, 23.142], [2.762, 6.015, 18.42], [0.989, 8.605, 21.558], [8.0, 3.355, 21.561], [9.749, 9.698, 19.926], [9.842, 7.142, 19.621], [7.962, 6.604, 18.13], [0.996, 0.632, 21.753], [2.744, 4.764, 22.048], [4.496, 5.878, 21.755], [1.201, 3.186, 19.381], [6.266, 4.466, 19.953], [6.249, 3.393, 23.516], [6.326, 10.192, 16.064], [7.999, 0.632, 21.75], [4.472, 10.105, 17.98], [9.858, 4.288, 19.825], [0.996, 3.354, 21.566], [2.743, 8.644, 23.51], [6.247, 6.203, 23.569], [7.999, 2.099, 23.144], [6.247, 4.765, 22.045], [6.011, 6.164, 17.602], [4.498, 8.604, 21.558], [0.625, 1.661, 18.233], [1.106, 7.02, 17.642], [8.16, 3.886, 15.883], [1.254, 4.552, 17.847], [5.968, 2.223, 18.714], [8.673, 1.921, 16.282], [7.999, 7.351, 23.141], [7.268, 7.995, 13.88], [9.743, 3.391, 23.52], [9.567, 0.49, 17.621], [2.533, 0.432, 17.71], [0.994, 7.352, 23.143], [2.726, 4.564, 19.958], [9.744, 6.199, 23.571], [9.747, 10.013, 22.044], [9.747, 0.948, 23.571], [0.995, 5.88, 21.755], [4.443, 8.612, 19.44], [9.77, 5.017, 16.069], [2.457, 3.984, 14.994], [9.733, 5.684, 18.16], [2.747, 3.394, 23.521], [0.996, 2.098, 23.148], [5.928, 6.831, 13.135], [5.382, 8.076, 11.699], [7.903, 8.672, 15.666], [4.396, 4.822, 17.99], [9.523, 7.613, 16.048], [0.809, 8.494, 16.044], [2.963, 1.933, 13.436], [6.444, 0.336, 18.037], [8.338, 4.085, 17.911], [3.369, 4.8, 11.293], [4.642, 8.974, 16.069], [4.303, 7.873, 14.293], [1.9, 6.874, 14.919], [6.246, 7.633, 16.324], [9.535, 1.383, 14.515], [2.986, 2.114, 19.086], [7.086, 5.142, 12.802], [9.647, 10.149, 15.594], [1.203, 5.17, 15.737], [2.709, 7.324, 19.851], [2.649, 9.503, 16.17]]}, "structure_after_r2SCAN": {"cell_angstrom": [10.5, 10.5, 29.0], "elements": "O Si Si O O Si Si O O Si O O Si O O O O O Si O O O O O O O O O Si O O Si O O O Si Si O O O Si O O O Si O O Si O O Si Si Si O Si O O O O Si O O Si Si Si O Si Si O O O O Hf Hf O Hf Hf O O O Hf Hf O O O O O O O O O O Hf O O O Hf Hf Hf O O O O O O Hf O Hf O O O O O O O O O Hf Hf Hf O O O Hf O O O Hf O O Hf Hf Hf O O Hf O O Hf O O Hf O Hf Zr O Zr O O Sc O Sc O Sc Sc O O O Sc O O O Sc O O", "tags": "100010111110100100110000101010101110111100001000010111000110101000100110121112112212122212122221121221112221121211222221211111121211212222111122111111111111111111111", "positions_angstrom": [[10.307, 0.085, 10.198], [2.773, 7.508, 6.31], [5.548, 6.995, 7.114], [3.584, 1.217, 8.055], [2.713, 1.221, 10.616], [3.217, 6.475, 8.821], [0.015, 4.872, 10.786], [1.418, 4.145, 11.049], [4.541, 9.938, 9.998], [4.923, 9.543, 11.552], [8.624, 3.135, 13.74], [2.497, 7.604, 7.91], [2.512, 2.52, 14.713], [8.548, 8.969, 6.152], [0.393, 4.509, 6.889], [10.188, 8.793, 12.226], [6.854, 7.806, 7.626], [10.115, 5.268, 9.252], [3.971, 0.921, 9.588], [4.013, 7.496, 17.342], [9.142, 8.653, 8.723], [6.147, 5.694, 6.353], [2.276, 0.732, 5.923], [8.913, 0.657, 7.69], [0.994, 0.536, 12.549], [10.33, 0.14, 5.545], [0.843, 2.652, 14.727], [8.212, 4.478, 7.596], [10.224, 10.338, 11.791], [4.796, 1.503, 5.773], [9.233, 4.043, 11.375], [2.027, 4.667, 6.843], [3.018, 6.459, 10.388], [8.869, 0.556, 12.428], [5.143, 1.916, 10.01], [0.05, 9.358, 9.143], [5.96, 3.272, 9.65], [3.617, 10.068, 12.425], [6.175, -0.053, 12.151], [2.047, 7.788, 12.544], [6.69, 4.342, 7.054], [7.545, 0.778, 5.429], [4.416, 7.71, 6.158], [2.776, 3.269, 6.433], [7.394, 0.834, 11.614], [5.593, 3.934, 8.196], [2.401, 5.958, 5.875], [9.656, 5.201, 7.705], [9.346, 6.672, 7.094], [7.142, 2.407, 11.881], [8.824, 0.057, 6.158], [2.6, 0.82, 12.192], [0.76, 7.714, 11.563], [0.93, 8.314, 10.053], [1.202, 10.078, 6.25], [2.55, 5.073, 8.331], [4.798, 6.534, 8.475], [0.04, 6.29, 11.611], [5.326, 4.322, 10.701], [6.364, 1.635, 6.186], [7.54, 2.677, 9.39], [6.475, 1.238, 7.768], [7.993, 3.745, 12.356], [3.366, 1.736, 6.54], [7.773, 1.135, 8.752], [0.888, 9.844, 7.841], [2.923, 6.954, 13.647], [8.456, 7.984, 7.418], [6.737, 3.186, 5.941], [3.745, 5.729, 12.928], [7.668, 0.268, 10.106], [1.851, 8.677, 5.657], [4.416, 3.504, 19.044], [4.368, 2.221, 22.8], [6.144, 9.926, 19.549], [7.749, 3.392, 19.102], [0.773, 8.582, 19.151], [2.617, 1.073, 23.224], [7.952, 9.594, 17.553], [6.454, 5.156, 15.686], [2.615, 10.138, 21.697], [6.12, 10.137, 21.695], [8.172, 1.528, 18.665], [4.368, 3.474, 21.218], [0.663, 9.818, 17.497], [6.12, 8.764, 23.165], [9.618, 8.763, 23.176], [7.879, 8.726, 21.214], [2.972, 1.592, 15.919], [2.616, 6.325, 23.225], [5.872, 7.446, 19.172], [4.368, 0.749, 21.409], [9.615, 4.883, 21.701], [7.867, 6.002, 21.405], [6.119, 1.072, 23.223], [2.497, 9.975, 19.465], [7.793, 8.336, 19.162], [4.367, 7.472, 22.797], [2.628, 6.134, 18.023], [0.86, 8.726, 21.214], [7.87, 3.476, 21.216], [9.654, 9.904, 19.564], [9.673, 7.324, 19.234], [7.743, 6.632, 17.982], [0.867, 0.753, 21.408], [2.614, 4.885, 21.703], [4.366, 5.999, 21.41], [1.001, 3.402, 19.022], [6.154, 4.613, 19.587], [6.119, 3.514, 23.171], [6.27, 10.344, 15.714], [7.87, 0.752, 21.405], [4.373, 10.209, 17.659], [9.691, 4.346, 19.524], [0.866, 3.474, 21.221], [2.613, 8.765, 23.165], [6.117, 6.324, 23.224], [7.87, 2.219, 22.799], [6.117, 4.886, 21.7], [5.865, 6.268, 17.308], [4.369, 8.724, 21.214], [0.542, 1.796, 17.935], [1.006, 7.27, 17.458], [8.042, 4.004, 15.524], [1.063, 4.714, 17.41], [5.872, 2.433, 18.244], [8.712, 1.994, 16.043], [7.869, 7.472, 22.796], [7.253, 7.884, 13.785], [9.613, 3.511, 23.175], [9.47, 0.58, 17.505], [2.416, 0.541, 17.515], [0.864, 7.472, 22.798], [2.564, 4.701, 19.576], [9.614, 6.32, 23.226], [9.618, 10.134, 21.699], [9.617, 1.068, 23.226], [0.865, 6.0, 21.41], [4.311, 8.706, 19.115], [9.636, 5.155, 15.477], [2.89, 4.054, 14.91], [9.586, 6.111, 17.47], [2.617, 3.514, 23.176], [0.867, 2.219, 22.803], [5.893, 6.693, 13.124], [5.324, 7.997, 11.715], [7.781, 8.894, 15.443], [4.268, 4.933, 17.646], [9.333, 7.666, 16.166], [0.746, 8.556, 15.812], [3.003, 1.994, 13.225], [6.315, 0.517, 17.746], [8.351, 4.276, 17.462], [3.365, 4.729, 11.211], [4.532, 9.086, 15.812], [4.243, 7.721, 14.248], [1.807, 6.636, 14.819], [6.19, 7.868, 16.212], [9.711, 1.501, 14.393], [2.866, 2.25, 18.736], [7.1, 5.02, 12.768], [9.669, 10.172, 15.337], [1.106, 4.731, 15.271], [2.603, 7.429, 19.505], [2.519, 9.485, 15.897]]}, "run_times": ["melt and quench of 2 cells with the learned potential PET-MAD, 64 runs (165 atoms): 1,986 to 4,777 s each on 4 vCPUs (AMD EPYC, Intel Xeon).", "r²SCAN relaxation, 128 runs (165 atoms): 116 to 967 s each on 16 vCPUs (AMD EPYC, Intel Xeon).", "HSE06 single point, 4 runs (165 atoms): 430 to 681 s each on 16 vCPUs (AMD EPYC)."]}